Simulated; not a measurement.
{"formula": "CaMg2Ga", "space_group": "Cmcm", "property": "orbital make-up of the electronic states", "method": {"name": "r²SCAN, with Löwdin's projections of the states", "program": "our DFT code", "known_error": "In our tests on 61 crystals, our DFT code and VASP agreed within 0.05 eV on a centre and 1 point on a share nine times in ten, but another choice of orbitals often changes a share by 10 to 60% of itself, and typically moves a centre by 0.1 eV, or by 0.3 for an early metal's d and 0.7 for a metal's p."}, "notes": ["Our DFT code projects the states on free atoms' orbitals, made orthogonal by Löwdin's method, and our own script averages over energy, so counts and shares are approximate.", "A shell's centre is the mean energy of the middle 80% of its filled states, over all its element's atoms, and its marks are the means around their 10% and 90% points. Its count includes its share of the bonds, so a formally empty shell has one too.", "Energies are from the Fermi level, and states are counted down to −17 eV. A shell may have gaps between its marks, so its centre is a mean and needn't be a level. Weight in a distant band can pull a mark far out, and the centre too.", "Densities of states are of both spins, and are converged to about 5%, except beside narrow peaks and in dips. Those at the Fermi level are averaged over about 0.1 eV, so beside a steep edge they take in its tail.", "The rest of the states lies in shells that aren't named, such as most elements' outer s, or in no orbital, as between the atoms. Most metals' empty p shells aren't projected on, so their neighbours' counts and shares take in part of that weight.", "The empty d shell of Ca is projected on for the shares, and not for the counts.", "The d shell of Ca is wide enough to take in part of the neighbours' states, so its weight at the Fermi level can be too high."], "structure": {"cell": {"a": 4.463, "b": 10.953, "c": 7.904}, "sites": [["Ca", "4c", 0, 0.0653, 0.25], ["Mg", "8f", 0, 0.3536, 0.0569], ["Ga", "4c", 0, 0.7779, 0.25]], "relaxed_in": "r²SCAN", "starting_structure": "a calculated one from the Alexandria database"}, "values": {"filled_shells": {"Ga 4s": {"electrons_per_atom": 1.7, "centre_eV": -6.13, "lower_mark_eV": -7.5, "upper_mark_eV": -2.4}, "Ga 4p": {"electrons_per_atom": 3.8, "centre_eV": -1.8, "lower_mark_eV": -3.8, "upper_mark_eV": -0.3}}, "states_at_the_fermi_level_per_eV_per_atom": 0.48, "mean_states_per_eV_per_atom_in_ranges_from_the_fermi_level": {"−1.5 to 0 eV": 0.53, "−0.3 to 0 eV": 0.57, "0 to 0.3 eV": 0.37, "0 to 1.5 eV": 0.4}, "shares_at_the_fermi_level_percent": {"Ga 4p": 40, "Ca 3d": 30, "Ga 4s": 1, "the rest": 29}, "states_at_the_fermi_level_per_eV_per_atom_of_its_element": {"Ca 3d": 0.57, "Ga 4s": 0.021, "Ga 4p": 0.77}}, "ground_state": {"method": "r²SCAN", "program": "our DFT code", "energy_above_hull_meV_per_atom": 0, "magnetic_order": "none"}, "notes_on_the_results": {"notes": ["Within 1.5 eV of the Fermi level the density of states, per eV and atom and averaged over about 0.1 eV, is highest (0.79) at the upper end of that range. Within 1.5 eV of the Fermi level it is lowest (0.18) at +0.55 eV."]}, "run_times": {"this_property": ["Our DFT code, r²SCAN single point with density of states, 2 runs (8 atoms, 405 k-points, 2,304-point k-mesh for the density of states): 20 to 22 s each on 16 vCPUs (AMD EPYC).", "Of these, the runs added for the analysis of the shells (methods run: r²SCAN) used 5.3 vCPU-minutes.", "Of these, the runs added for the analysis of the Fermi level (methods run: r²SCAN) used 5.9 vCPU-minutes.", "A calculation may also rest on runs that weren't added for it."]}}